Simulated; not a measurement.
{"material": "amorphous B₅₈Si₂₇Al₁₅ oxide", "family": "silicate glasses and oxynitrides", "design": {"base": "B", "second": "Si", "second_percent": 27, "third": "Al", "third_percent": 15, "fourth": null, "fourth_percent": 0, "nitrogen": 0}, "nominal_atomic_percent": {"Al": 5.69, "B": 22.01, "O": 62.05, "Si": 10.25}, "method": "One cell of this glass, which learned potentials quenched from the melt and DFT then relaxed. One cell's values scatter about the glass's. Springs kept the hot anions from pairing. So fast a quench leaves more disorder than a real glass has, and the composition may really crystallise or unmix. VASP then calculated the cells in r²SCAN+rVV10 at one k-point, without spin. A cell counts as relaxed if no force is over 0.15 eV/Å. A learned potential proposes how the ions follow a strain or a field, and directions in which it slides are pinned. That can leave one cell's modulus a fifth too high. The moduli are Voigt's averages, an upper bound. Neighbours are counted within 1.32 times the cation's usual distance to its three nearest anions, and their means are over the cations. The mean bond length averages each kind of bond's median. The formation energy is from the elements' crystals and molecules, whose runs had their own cutoff and k-meshes, with no correction. The electrons' responses are plain r²SCAN's. The spectrum is of independent electrons on a finer mesh, with the empty bands raised by HSE06's shift. Tauc's line is fitted where α is 30,000 to 200,000 per cm, and no gap is given where it ends well below the cells' lowest transitions. The index is at 633 nm, from ε∞ in a finite field, with that spectrum's dispersion.", "check_against_measurements": {"summary": "Against measurements on dense films and bulk glasses of oxides and oxynitrides, this method's mean error, and its root-mean-square error in a change, were: density 1% low and 5% (45 cases); Young's modulus 18% low and 21% (29 cases); index 1% high and 3% (34 cases); dielectric constant κ 3% low and 37% (76 cases); Tauc gap 13% low and 23% (31 cases, and 1 with no value). Over amorphous materials of all sorts, they were 1% high and 2% for 50 bond lengths, and 1% high and 13% for 53 coordination numbers. No formation energy or thermal conductivity was compared.", "properties": {"density": {"bar": "met", "least_change_taken_as_resolved": "12%"}, "Young's modulus": {"bar": "missed, with an error in a change of 21% (23% among films), against a bar of 11% and 64% for predicting no change", "least_change_taken_as_resolved": "26%"}, "refractive index": {"bar": "missed, with an error in a change of 4.1% among films, against a bar of 3.5% and 19% for predicting no change", "least_change_taken_as_resolved": "7%"}, "dielectric constant κ": {"bar": "missed, with an error in a change of 37% (45% among films), against a bar of 15% and 90% for predicting no change", "least_change_taken_as_resolved": "57%"}, "Tauc gap": {"bar": "missed, with an error in a change of 23%, against a bar of 9% and 39% for predicting no change", "least_change_taken_as_resolved": "26%"}, "mean bond length": {"bar": "missed, with an error in a change of 2.7% among films, against a bar of 2% and 22% for predicting no change", "least_change_taken_as_resolved": "4%"}, "mean coordination number": {"bar": "missed, with an error in a change of 13% (15% among films), against a bar of 10% and 69% for predicting no change", "least_change_taken_as_resolved": "17%"}}}, "atoms_in_the_cell": {"Al": 6, "B": 22, "O": 64, "Si": 11}, "density_g_per_cm3": 2.194, "youngs_modulus_gpa": 42.959, "mean_coordination": 3.462, "mean_bond_length_angstrom": 1.519, "formation_energy_ev_per_atom": -2.741, "bulk_modulus_gpa": 31.012, "shear_modulus_gpa": 16.925, "failures": [], "structure_from_the_learned_potential": {"cubic_cell_side_angstrom": 10.971, "positions_angstrom": {"Al": [[0.827, 7.833, 4.508], [5.204, 6.087, 9.703], [10.54, 1.732, 2.899], [6.446, 10.513, 6.067], [5.062, 1.639, 7.314], [2.302, 0.899, 1.833]], "B": [[2.021, 4.26, 6.733], [6.353, 6.078, 5.026], [0.343, 8.301, 10.605], [8.627, 8.949, 7.352], [10.764, 2.945, 0.17], [5.55, 10.205, 8.845], [9.547, 6.43, 10.472], [4.51, 3.503, 9.308], [1.991, 5.855, 2.623], [6.241, 6.502, 1.143], [1.454, 3.433, 1.983], [8.813, 4.02, 7.015], [6.648, 1.683, 4.61], [9.195, 10.537, 9.056], [2.343, 6.699, 10.324], [8.858, 6.402, 7.934], [4.094, 7.233, 2.39], [1.933, 8.702, 6.86], [0.543, 9.991, 2.746], [5.165, 8.169, 5.461], [0.921, 2.52, 5.352], [2.949, 9.44, 2.985]], "O": [[0.143, 2.817, 1.539], [9.066, 7.048, 2.516], [9.031, 1.018, 2.77], [1.514, 0.411, 8.589], [5.203, 6.223, 8.003], [3.232, 6.202, 2.116], [2.051, 10.007, 6.444], [6.148, 1.442, 5.877], [1.778, 0.802, 0.208], [3.453, 1.244, 6.932], [6.826, 0.449, 4.007], [3.71, 8.341, 3.113], [9.097, 6.076, 9.244], [9.533, 9.519, 8.224], [10.125, 7.665, 10.639], [0.738, 0.37, 2.652], [1.398, 4.753, 2.029], [4.972, 8.994, 8.569], [10.485, 9.341, 2.193], [8.726, 3.256, 8.16], [9.545, 0.859, 8.759], [9.429, 5.508, 0.525], [0.743, 3.355, 10.314], [2.377, 8.305, 8.121], [8.913, 5.368, 7.036], [1.514, 7.6, 10.892], [5.397, 5.26, 5.576], [7.025, 0.244, 1.31], [1.559, 9.257, 3.418], [2.036, 5.475, 9.935], [5.852, 0.064, 7.797], [3.664, 7.192, 10.045], [3.069, 9.834, 10.121], [1.344, 7.775, 6.119], [7.889, 9.723, 6.531], [5.786, 10.564, 10.127], [5.307, 2.95, 8.363], [0.137, 2.549, 4.264], [4.097, 7.467, 5.992], [1.712, 3.64, 5.575], [3.175, 3.08, 9.383], [5.362, 7.179, 1.961], [7.481, 5.514, 4.547], [0.966, 1.414, 6.163], [3.068, 5.125, 6.842], [7.359, 1.703, 9.967], [6.985, 2.855, 4.041], [9.532, 2.62, 10.743], [8.388, 10.285, 10.155], [1.254, 4.02, 7.855], [2.425, 2.573, 2.269], [4.896, 4.474, 10.151], [0.442, 9.632, 10.314], [7.062, 5.577, 1.735], [6.235, 7.436, 4.96], [10.139, 8.337, 4.502], [6.319, 6.795, 10.801], [5.197, 9.506, 5.48], [1.309, 6.512, 3.546], [8.984, 4.323, 2.99], [8.485, 7.585, 7.391], [8.758, 3.467, 5.743], [8.074, 9.448, 3.022], [3.309, 10.606, 2.459]], "Si": [[7.16, 0.25, 10.679], [4.401, 5.998, 6.643], [8.657, 5.593, 1.967], [3.529, 8.632, 9.175], [1.678, 10.687, 10.032], [1.853, 3.973, 9.357], [7.785, 0.038, 2.718], [8.79, 2.176, 9.35], [8.082, 4.037, 4.355], [9.373, 8.492, 3.114], [2.023, 0.55, 7.044]]}}, "structure_relaxed_by_dft": {"cubic_cell_side_angstrom": 10.946, "positions_angstrom": {"Al": [[0.819, 7.797, 4.511], [5.21, 6.089, 9.688], [10.509, 1.72, 2.885], [6.43, 10.512, 6.016], [5.051, 1.637, 7.303], [2.313, 0.905, 1.844]], "B": [[2.005, 4.258, 6.713], [6.346, 6.072, 5.013], [0.343, 8.293, 10.602], [8.596, 8.925, 7.319], [10.727, 2.944, 0.172], [5.542, 10.176, 8.81], [9.54, 6.407, 10.439], [4.503, 3.513, 9.298], [1.981, 5.852, 2.596], [6.247, 6.496, 1.133], [1.447, 3.43, 1.979], [8.812, 4.001, 6.993], [6.629, 1.699, 4.603], [9.182, 10.505, 9.043], [2.343, 6.699, 10.33], [8.857, 6.384, 7.896], [4.089, 7.221, 2.372], [1.928, 8.654, 6.864], [0.546, 9.961, 2.75], [5.143, 8.169, 5.427], [0.913, 2.504, 5.331], [2.95, 9.413, 3.006]], "O": [[0.14, 2.806, 1.538], [9.061, 7.017, 2.498], [9.007, 0.993, 2.765], [1.489, 0.422, 8.57], [5.178, 6.21, 7.988], [3.206, 6.214, 2.056], [2.063, 9.961, 6.452], [6.121, 1.474, 5.862], [1.785, 0.808, 0.221], [3.444, 1.237, 6.925], [6.825, 0.44, 4.034], [3.71, 8.31, 3.128], [9.091, 6.066, 9.208], [9.504, 9.484, 8.205], [10.11, 7.643, 10.626], [0.741, 0.366, 2.65], [1.381, 4.752, 2.002], [4.969, 8.96, 8.533], [10.462, 9.313, 2.188], [8.69, 3.251, 8.142], [9.523, 0.855, 8.741], [9.425, 5.473, 0.512], [0.729, 3.366, 10.295], [2.378, 8.249, 8.122], [8.957, 5.348, 6.999], [1.523, 7.608, 10.905], [5.383, 5.255, 5.559], [6.981, 0.246, 1.32], [1.552, 9.221, 3.427], [2.013, 5.495, 9.898], [5.839, 0.065, 7.763], [3.674, 7.183, 10.057], [3.071, 9.828, 10.078], [1.312, 7.736, 6.129], [7.863, 9.712, 6.501], [5.77, 10.527, 10.097], [5.293, 2.95, 8.35], [0.117, 2.542, 4.248], [4.075, 7.461, 5.965], [1.708, 3.62, 5.56], [3.159, 3.105, 9.37], [5.357, 7.156, 1.952], [7.478, 5.501, 4.543], [0.961, 1.389, 6.132], [3.052, 5.121, 6.823], [7.324, 1.692, 9.94], [6.964, 2.858, 4.009], [9.496, 2.609, 10.723], [8.378, 10.261, 10.154], [1.229, 4.029, 7.833], [2.424, 2.579, 2.278], [4.903, 4.478, 10.15], [0.437, 9.625, 10.304], [7.058, 5.556, 1.724], [6.22, 7.431, 4.933], [10.109, 8.317, 4.497], [6.339, 6.8, 10.766], [5.171, 9.508, 5.439], [1.326, 6.483, 3.557], [8.978, 4.298, 2.978], [8.448, 7.558, 7.355], [8.735, 3.436, 5.725], [8.043, 9.407, 3.01], [3.304, 10.58, 2.476]], "Si": [[7.136, 0.242, 10.663], [4.381, 5.993, 6.624], [8.653, 5.56, 1.951], [3.535, 8.604, 9.161], [1.674, 10.677, 10.011], [1.829, 3.99, 9.336], [7.754, 0.023, 2.719], [8.757, 2.171, 9.327], [8.074, 4.024, 4.34], [9.348, 8.459, 3.104], [2.014, 0.538, 7.029]]}}, "run_times": ["melt and quench on the learned potential PET-MAD-S 1.6 (with VASP's single points, to correct its pressure), 6 runs (100 to 103 atoms): 6,449 to 7,843 s each on 4 vCPUs (AMD EPYC).", "r²SCAN+rVV10 relaxation in VASP, 6 runs (100 to 103 atoms): 244 to 1,095 s each on 16 vCPUs (AMD EPYC, Intel Xeon).", "r²SCAN response to a field in VASP, 4 runs (100 to 103 atoms): 1,225 to 1,592 s each on 16 vCPUs (AMD EPYC).", "r²SCAN response to a field in VASP (again, by damped steps, as the Born charges had missed their sum rule), 3 runs (100 to 103 atoms): 793 to 2,776 s each on 16 vCPUs (AMD EPYC, Intel Xeon).", "r²SCAN+rVV10 force constants in VASP, 4 runs (100 to 103 atoms): 430 to 1,077 s each on 16 vCPUs (AMD EPYC, Intel Xeon).", "r²SCAN+rVV10 elastic constants in VASP, 6 runs (100 to 103 atoms): 803 to 1,538 s each on 16 vCPUs (AMD EPYC, Intel Xeon).", "HSE06 levels in VASP, 4 runs (100 to 103 atoms): 80 to 134 s each on 16 vCPUs (AMD EPYC, Intel Xeon).", "r²SCAN optical spectrum in VASP, 4 runs (100 to 103 atoms): 323 to 705 s each on 16 vCPUs (AMD EPYC, Intel Xeon)."]}